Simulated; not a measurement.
{"series": "AlH3F* + TiF3* → TiHF3* + AlH2F*, on the clean faces of conductors", "what_changes": "the face", "about": "These values are gathered from the members' own records, and the series may have further members that aren't given here. A pair of members is compared in the methods that have both. The methods disagree on it if two put it in opposite orders, each by more than any stated margin, and it's otherwise too close to tell if one is within that margin. Signs are counted likewise. A percentage is null where the mean size is within the margin. Agreement between methods doesn't show that they're right.", "quantities": [{"quantity": "the reaction's energy, in eV", "methods_and_checks": ["Plane-wave PAW DFT. rev-vdW-DF2 made the structures and vibrations, from starts that learned potentials proposed, and r²SCAN+rVV10, optB88-vdW and RPBE are single points on those structures. optB88-vdW is close kin to rev-vdW-DF2, so their agreement shows little, and RPBE has no dispersion, so it binds large fragments too weakly. A star marks what is adsorbed. Each fragment is alone in its cell on a clean face, where a film that grows is crowded and rough. Energies are electronic, with no zero-point energy unless they say so. Against 9 binding energies of H, O and small molecules on Ru, Rh and Ir, derived from measurements, the mean absolute error was 0.33 eV (29% of the mean size) in rev-vdW-DF2, 0.49 (43%) in r²SCAN+rVV10, 0.33 (29%) in optB88-vdW and 0.29 (25%) in RPBE. In rev-vdW-DF2, all of them were too strong. RPBE's error is mostly that of NH₃ and two alkanes, which it binds too weakly or not at all. In rev-vdW-DF2, 7 differences between them of over 0.2 eV (0.61 on average) were 25% off, and 100% had the right sign. So rev-vdW-DF2 missed our pass mark (0.2 eV and 25%, with differences under 50% off and 85% right in sign). Trends between faces are barely tested. No measured case had a halogen, a precursor or a large ligand, or was on Mo or a compound. In all 26 whole reactions that were checked against tabulated enthalpies (of metal halides, carbonyls and RuO₄), all four methods put the way from the gaseous precursor to the film too far uphill, by a mean 1.6 to 1.9 eV a molecule (47% to 57% of the mean size). Their spread doesn't show this error, and how it's shared among the steps is unknown."], "members": [{"member": "Al₃Ti(110)", "note": "TiF3* has a moment in r²SCAN+rVV10 that differs from rev-vdW-DF2's by over 2 μB, so that energy may include the slab's own magnetism.", "rev-vdW-DF2": -0.62, "r²SCAN+rVV10": -0.53, "optB88-vdW": -0.64, "RPBE": -0.66}, {"member": "γ-TiAl(110)", "note": "AlH3F* is 0.24 eV higher in rev-vdW-DF2 in the lowest pose found with no bond past the usual limit. TiF3* has a moment, but r²SCAN+rVV10 would make the whole slab a magnet. So that method ran without spin, and its energy includes rev-vdW-DF2's change with spin, of -0.01 eV. TiF3* has a moment in RPBE that differs from rev-vdW-DF2's by over 2 μB, so that energy may include the slab's own magnetism. AlH2F* is 0.12 eV higher in rev-vdW-DF2 in the lowest pose found with no bond past the usual limit.", "rev-vdW-DF2": -0.26, "r²SCAN+rVV10": -0.3, "optB88-vdW": -0.23, "RPBE": -0.27}], "agreement": {"margin": 0.05, "all methods but RPBE": {"on_each_member's_sign": {"agree": 2, "disagree": 0}, "on_each_pair's_order": {"agree": 1, "disagree": 0}}, "all methods": {"on_each_member's_sign": {"agree": 2, "disagree": 0}, "on_each_pair's_order": {"agree": 1, "disagree": 0}}, "r²SCAN+rVV10 against rev-vdW-DF2": {"on_each_member's_sign": {"agree": 2, "disagree": 0}, "on_each_pair's_order": {"agree": 1, "disagree": 0}, "mean_difference": 0.025, "mean_absolute_difference_as_percent_of_the_mean_size": 14.8, "mean_absolute_difference_in_changes_between_members_as_percent_of_their_mean_size": 36.1}, "optB88-vdW against rev-vdW-DF2": {"on_each_member's_sign": {"agree": 2, "disagree": 0}, "on_each_pair's_order": {"agree": 1, "disagree": 0}, "mean_difference": 0.005, "mean_absolute_difference_as_percent_of_the_mean_size": 5.7, "mean_absolute_difference_in_changes_between_members_as_percent_of_their_mean_size": 13.9}, "RPBE against rev-vdW-DF2": {"on_each_member's_sign": {"agree": 2, "disagree": 0}, "on_each_pair's_order": {"agree": 1, "disagree": 0}, "mean_difference": -0.025, "mean_absolute_difference_as_percent_of_the_mean_size": 5.7, "mean_absolute_difference_in_changes_between_members_as_percent_of_their_mean_size": 8.3}}}, {"quantity": "the barrier, as the rise from the reactants to the highest of them, the top and the products, in eV", "methods_and_checks": ["Plane-wave PAW DFT. rev-vdW-DF2 made the structures and vibrations, from starts that learned potentials proposed, and r²SCAN+rVV10, optB88-vdW and RPBE are single points on those structures. optB88-vdW is close kin to rev-vdW-DF2, so their agreement shows little, and RPBE has no dispersion, so it binds large fragments too weakly. A star marks what is adsorbed. Each fragment is alone in its cell on a clean face, where a film that grows is crowded and rough. Energies are electronic, with no zero-point energy unless they say so. Against 15 barriers of small molecules on Ru, Rh, Ir and NiAl, derived from measurements (three are those of functionals that match molecular beams, one of them RPBE), the mean absolute error was 0.41 eV (46% of the mean size) in rev-vdW-DF2, 0.50 (55%) in r²SCAN+rVV10, 0.35 (39%) in optB88-vdW and 0.16 (18%) in RPBE. On average rev-vdW-DF2 put the 7 from the gas 0.56 eV (77%) too low, the 5 splittings on the surface 0.29 eV (31%) too low and the 3 recombinations 0.28 eV (22%) too high. In rev-vdW-DF2, 29 differences between them of over 0.2 eV (0.87 on average) were 58% off, and 86% had the right sign. So rev-vdW-DF2 missed our pass mark (0.2 eV and 25%, with differences under 50% off and 85% right in sign). RPBE met it. Trends between faces are barely tested. No measured case had a halogen, a precursor or a large ligand, or was on Mo or a silicide. In all 26 whole reactions that were checked against tabulated enthalpies (of metal halides, carbonyls and RuO₄), all four methods put the way from the gaseous precursor to the film too far uphill, by a mean 1.6 to 1.9 eV a molecule (47% to 57% of the mean size). Their spread doesn't show this error, and how it's shared among the steps is unknown."], "members": [{"member": "Al₃Ti(110)", "note": "TiF3* has a moment in r²SCAN+rVV10 that differs from rev-vdW-DF2's by over 2 μB, so that energy may include the slab's own magnetism.", "rev-vdW-DF2": 0.29, "r²SCAN+rVV10": 0.42, "optB88-vdW": 0.31, "RPBE": 0.26}, {"member": "γ-TiAl(110)", "note": "AlH3F* is 0.24 eV higher in rev-vdW-DF2 in the lowest pose found with no bond past the usual limit. TiF3* has a moment, but r²SCAN+rVV10 would make the whole slab a magnet. So that method ran without spin, and its energy includes rev-vdW-DF2's change with spin, of -0.01 eV. TiF3* has a moment in RPBE that differs from rev-vdW-DF2's by over 2 μB, so that energy may include the slab's own magnetism. AlH2F* is 0.12 eV higher in rev-vdW-DF2 in the lowest pose found with no bond past the usual limit. ", "rev-vdW-DF2": 0.69, "r²SCAN+rVV10": 0.66, "optB88-vdW": 0.7, "RPBE": 0.66}], "agreement": {"margin": 0.05, "all methods but RPBE": {"on_each_member's_sign": {"agree": 2, "disagree": 0}, "on_each_pair's_order": {"agree": 1, "disagree": 0}}, "all methods": {"on_each_member's_sign": {"agree": 2, "disagree": 0}, "on_each_pair's_order": {"agree": 1, "disagree": 0}}, "r²SCAN+rVV10 against rev-vdW-DF2": {"on_each_member's_sign": {"agree": 2, "disagree": 0}, "on_each_pair's_order": {"agree": 1, "disagree": 0}, "mean_difference": 0.05, "mean_absolute_difference_as_percent_of_the_mean_size": 16.3, "mean_absolute_difference_in_changes_between_members_as_percent_of_their_mean_size": 40.0}, "optB88-vdW against rev-vdW-DF2": {"on_each_member's_sign": {"agree": 2, "disagree": 0}, "on_each_pair's_order": {"agree": 1, "disagree": 0}, "mean_difference": 0.015, "mean_absolute_difference_as_percent_of_the_mean_size": 3.1, "mean_absolute_difference_in_changes_between_members_as_percent_of_their_mean_size": 2.5}, "RPBE against rev-vdW-DF2": {"on_each_member's_sign": {"agree": 2, "disagree": 0}, "on_each_pair's_order": {"agree": 1, "disagree": 0}, "mean_difference": -0.03, "mean_absolute_difference_as_percent_of_the_mean_size": 6.1, "mean_absolute_difference_in_changes_between_members_as_percent_of_their_mean_size": 0.0}}}]}